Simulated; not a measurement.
{"formula": "Hf3TiSi4", "space_group": "Pm", "property": "band gap", "method": {"name": "HSE06, without phonons or spin–orbit coupling, but for the values that name the coupling", "program": "dft", "known_error": "In our tests HSE06 closed several narrow gaps, of up to 0.3 eV, and an optical one of 0.75 eV. A zero can also be false where the real crystal has a lower symmetry."}, "values": {"band_gap_eV": 0.0, "band_gap_with_spin_orbit_eV": 0.0}, "structure": {"cell": {"a": 5.18, "b": 3.734, "c": 6.791, "beta": 90.43}, "sites": [["Hf", "1a", 0, 0, 0], ["Hf", "1a", 0.2456, 0, 0.4992], ["Hf", "1b", 0.499, 0.5, 0.8507], ["Ti", "1b", 0.7484, 0.5, 0.3504], ["Si", "1a", 0.5194, 0, 0.1404], ["Si", "1a", 0.7334, 0, 0.6218], ["Si", "1b", 0.0082, 0.5, 0.7144], ["Si", "1b", 0.2336, 0.5, 0.2207]], "relaxed_in": "r²SCAN", "starting_structure": "a calculated one from the Open Quantum Materials Database"}, "ground_state": {"method": "r²SCAN", "program": "dft", "energy_above_hull_meV_per_atom": 15, "band_gap_eV": 0.0, "band_gap_with_spin_orbit_eV": 0.0, "magnetic_order": "none"}, "notes_on_the_results": {"notes": ["The valence and conduction bands overlap, by at least 0.63 eV.", "When HSE06 is made self-consistent with spin–orbit coupling, any gap is still under 0.05 eV."]}, "run_times": {"this_property": ["HSE06 single point with band energies (8 atoms, 120 k-points, bands at 14 k-points): 40 s on 16 vCPUs (AMD EPYC).", "HSE06+SOC single point with band energies (8 atoms, 120 k-points, bands at 4 k-points): 4.0 min on 16 vCPUs (AMD EPYC).", "Together these used 75 vCPU-minutes."]}}